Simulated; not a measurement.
{"formula": "NiSnOS", "space_group": "P-1", "property": "electronic permittivity and Born charges", "method": {"name": "HSE06 perturbation theory, with the ions held, on the structure from r²SCAN, in its magnetic order", "program": "dft", "known_error": "In our tests of HSE06 on 15 magnetic insulators, beside four in which it gave no value or didn't finish, the electronic permittivity was typically 6% from the measured one, and no crystal's mean error was much over 10%, except in two compounds of Eu, whose values were 20 and 51% too high."}, "notes": ["The indices and the reflectance, at normal incidence, hold well below the gap and above the vibrations, and the polarisability is by Clausius and Mossotti's relation. A single permittivity is a mean over directions, and the single index and the reflectance follow from the mean electronic permittivity. The principal indices are listed lowest first, and the birefringence is their spread.", "Tensors have x along a and y in the plane of a and b, and a Born tensor is that of the atom at its site's listed position, with a row for each direction of the field.", "The structure's stability wasn't tested in HSE06.", "The values leave out spin–orbit coupling.", "The remaining notes are on the crystal's structure and ground state.", "r²SCAN can choose the wrong magnetic order, or give one to a crystal that really has none."], "caution": "Some of these results are doubtful; see the notes after them.", "structure": {"cell": {"a": 4.622, "b": 4.905, "c": 6.322, "alpha": 69.49, "beta": 89.71, "gamma": 89.99}, "sites": [["Ni", "2i", 0.2492, 0.2668, 0.4615], ["Sn", "2i", 0.2876, 0.787, 0.9062], ["O", "2i", 0.2675, 0.3668, 0.1292], ["S", "2i", 0.2475, 0.7322, 0.5038]], "relaxed_in": "r²SCAN", "starting_structure": "a calculated one from the Open Quantum Materials Database"}, "values": {"electronic_permittivity": 8.91, "refractive_index": 2.99, "principal_refractive_indices": [2.857, 2.901, 3.187], "birefringence": 0.33, "reflectance_below_the_gap": 0.248, "electronic_polarisability_Å3_per_formula_unit": 11.6, "electronic_permittivity_tensor": [[8.57, 0.38, 0.58], [0.38, 9.06, 0.78], [0.58, 0.78, 9.1]], "born_charges_e": [{"site": "Ni", "mean": 2.33, "tensor": [[2.21, -0.05, 0.06], [-0.07, 2.57, -0.32], [0.03, -0.21, 2.2]]}, {"site": "Sn", "mean": 3.01, "tensor": [[3.19, 0.06, 0.04], [-0.18, 2.86, 0.38], [0.08, 0.1, 2.98]]}, {"site": "O", "mean": -2.79, "tensor": [[-3.07, 0.2, 0.17], [0.24, -2.47, 0.65], [-0.1, 1.19, -2.84]]}, {"site": "S", "mean": -2.55, "tensor": [[-2.33, -0.2, -0.26], [0.01, -2.97, -0.71], [-0.01, -1.08, -2.34]]}]}, "ground_state": {"method": "r²SCAN", "program": "dft", "energy_above_hull_meV_per_atom": 248, "magnetic_order": "antiferromagnetic"}, "notes_on_the_results": {"notes": ["Where the gap without exact exchange is narrow or closed, as it is here, HSE06's electronic permittivity can be far off.", "The remaining notes are on the crystal's structure and ground state.", "The crystal's relaxation began in space group P4/nmm with 8 atoms in the primitive cell, and didn't keep that symmetry.", "Against the structure on which the magnetic orders were first compared, the lowest one's relaxation strains the crystal by up to 28.0% and shifts atoms by up to 0.33 Å.", "Without a U, the gap in r²SCAN of a compound with moments on an open d shell can be several times too narrow."]}, "run_times": {"this_property": ["HSE06 single point (16 atoms, 36 k-points, spin-polarised): 43 s on 16 vCPUs (AMD EPYC).", "HSE06 DFPT permittivity and Born charges with their ground state (16 atoms, 36 k-points, further k-points of its own for the field's response, spin-polarised): 30 min on 32 vCPUs (Intel Xeon).", "Together these used 16 vCPU-hours."]}}